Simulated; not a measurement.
{"formula": "Na4Ho3BiO8", "space_group": "R-3m", "property": "orbital make-up of the electronic states", "method": {"name": "r²SCAN, with Löwdin's projections of the states", "program": "our DFT code", "known_error": "In our tests on 61 crystals, our DFT code and VASP agreed within 0.05 eV on a centre and 1 point on a share nine times in ten, but another choice of orbitals often changes a share by 10 to 60% of itself, and typically moves a centre by 0.1 eV, or by 0.3 for an early metal's d and 0.7 for a metal's p."}, "notes": ["Our DFT code projects the states on free atoms' orbitals, made orthogonal by Löwdin's method, and our own script averages over energy, so counts and shares are approximate.", "A shell's centre is the mean energy of the middle 80% of its filled states, over all its element's atoms, and its marks are the means around their 10% and 90% points. Its count includes its share of the bonds, so a formally empty shell has one too.", "What a shell has below the lowest energy that is counted, as in the 2s bands of N, O and F, is left out, so its count can be short.", "Energies are from the valence-band top, and states are counted down to −12 eV, or −17 for Bi 6s. A shell may have gaps between its marks, so its centre is a mean and needn't be a level. Weight in a distant band can pull a mark far out, and the centre too.", "The shares of the highest filled and the lowest empty state are means over any states that are degenerate with them. Those within 0.3 eV can differ, since a flatter band nearby can outweigh that state.", "The rest of the states lies in shells that aren't named, such as most elements' outer s, or in no orbital, as between the atoms. Most metals' empty p shells aren't projected on, so their neighbours' counts and shares take in part of that weight.", "The d shell of Ho is wide enough to take in part of the neighbours' states, so its weight in the filled states can be too high.", "These states are calculated without spin–orbit coupling, which would split Bi 6p.", "The remaining notes are on the crystal's structure and ground state.", "Ho is calculated as trivalent, with its 4f electrons held in the core, so their moment and levels are left out. Its PAW file is pslibrary's, regenerated with an added f projector that was set by agreement with VASP.", "The gap in r²SCAN is usually too narrow, but the 4f levels that are left out, above all Pr's and Tb's, can really lie inside a wide gap, and make the real one narrower still.", "With spin–orbit coupling a gap in r²SCAN is usually too narrow, so it needn't be nearer the real one than the gap without.", "The ground state's values with spin–orbit coupling are our DFT code's without it, plus the changes that VASP finds in r²SCAN, since our DFT code can't add it with our PAW files that hold 4f electrons in the core."], "caution": "The crystal's structure or ground state is in some doubt; see the notes after the results.", "structure": {"cell": {"a": 6.827, "c": 16.546}, "sites": [["Na", "3a", 0, 0, 0], ["Na", "9e", 0.5, 0, 0], ["Ho", "9d", 0.5, 0, 0.5], ["Bi", "3b", 0, 0, 0.5], ["O", "6c", 0, 0, 0.2368], ["O", "18h", 0.1602, 0.8398, 0.094]], "relaxed_in": "r²SCAN", "starting_structure": "a calculated one from the Alexandria database"}, "values": {"filled_shells": {"Ho 5d": {"electrons_per_atom": 1.3, "centre_eV": -3.14, "lower_mark_eV": -4.4, "upper_mark_eV": -2.0}, "Bi 6s": {"electrons_per_atom": 1.7, "centre_eV": -8.17, "lower_mark_eV": -9.9, "upper_mark_eV": -0.2}, "Bi 6p": {"electrons_per_atom": 1.4, "centre_eV": -4.13, "lower_mark_eV": -4.6, "upper_mark_eV": -3.2}, "O 2p": {"electrons_per_atom": 5.0, "centre_eV": -2.5, "lower_mark_eV": -3.9, "upper_mark_eV": -1.5}}, "shares_within_0.3_eV_of_the_valence_band_top_percent": {"O 2p": 72, "Bi 6s": 20, "Ho 5d": 5, "the rest": 3}, "shares_within_0.3_eV_of_the_conduction_band_bottom_percent": {"Bi 6p": 50, "O 2p": 23, "Ho 5d": 6, "the rest": 21}, "shares_of_the_highest_filled_state_percent": {"O 2p": 73, "Bi 6s": 20, "Ho 5d": 5, "the rest": 2}, "shares_of_the_lowest_empty_state_percent": {"Bi 6p": 51, "O 2p": 25, "the rest": 24}}, "ground_state": {"method": "r²SCAN", "program": "our DFT code", "energy_above_hull_meV_per_atom": 29, "magnetic_order_without_4f_moments": "none"}, "notes_on_the_results": {"notes": ["The remaining notes are on the crystal's structure and ground state.", "The ground state's band edges weren't searched for again with spin–orbit coupling, so its gap with that may be too wide."]}, "run_times": {"this_property": ["Our DFT code, r²SCAN single point with density of states (16 atoms, 5×5×5 k-mesh, 10×10×10 k-mesh for the density of states): 31 s on 16 vCPUs (Intel Xeon)."]}}